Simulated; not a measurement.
{"series": "added F (3/2 for each (1×1) cell), on bare bcc (100) faces of the class: metal", "what_changes": "the material, and with it the slab's cell and thickness", "about": "These values are gathered from the members' own records, and the series may have further members that aren't given here. A pair of members is compared in the methods that have both. The methods disagree on it if two put it in opposite orders, each by more than any stated margin, and it's otherwise too close to tell if one is within that margin. Signs are counted likewise. A percentage is null where the mean size is within the margin. Agreement between methods doesn't show that they're right.", "quantities": [{"quantity": "the mean energy of 1/2 F₂(g) → F(surface), in eV", "methods_and_checks": ["r²SCAN+rVV10, on the lowest structures that a search on learned potentials and DFT's relaxations found. A mean or a change counts from the starting surface. RPBE and rev-vdW-DF2 are single points on the r²SCAN+rVV10 structures and lattice, and of those only rev-vdW-DF2 has dispersion. The cell keeps the untreated lattice, so a modified layer can be strained. Energies have no zero-point, thermal or spin–orbit terms, and none is a barrier. Against measurements, r²SCAN+rVV10 overbound atoms on metals by a mean 12% of their bonds (28% for halogens), where RPBE erred by 5%, and its shifts of levels were off by 38%. Both missed our marks."], "members": [{"member": "bare Mo(100), at 15.2 per nm²", "note": "The added atoms lie on the surface, and break none of its back bonds. Its own record lists a doubt.", "r²SCAN+rVV10": -4.24, "RPBE": -3.55, "rev-vdW-DF2": -3.96}, {"member": "bare Nb(100), at 13.8 per nm²", "note": "The added atoms lie on the surface, and break none of its back bonds. Its own record lists a doubt.", "r²SCAN+rVV10": -4.89, "RPBE": -4.19, "rev-vdW-DF2": -4.56}, {"member": "bare W(100), at 15.0 per nm²", "note": "The added atoms lie on the surface, and break none of its back bonds. Its own record lists a doubt.", "r²SCAN+rVV10": -4.49, "RPBE": -3.79, "rev-vdW-DF2": -4.18}], "agreement": {"margin": 0.03, "all methods": {"on_each_member's_sign": {"agree": 3, "disagree": 0}, "on_each_pair's_order": {"agree": 3, "disagree": 0}}, "RPBE against r²SCAN+rVV10": {"on_each_member's_sign": {"agree": 3, "disagree": 0}, "on_each_pair's_order": {"agree": 3, "disagree": 0}, "mean_difference": 0.697, "mean_absolute_difference_as_percent_of_the_mean_size": 15.3, "mean_absolute_difference_in_changes_between_members_as_percent_of_their_mean_size": 1.5}, "rev-vdW-DF2 against r²SCAN+rVV10": {"on_each_member's_sign": {"agree": 3, "disagree": 0}, "on_each_pair's_order": {"agree": 3, "disagree": 0}, "mean_difference": 0.307, "mean_absolute_difference_as_percent_of_the_mean_size": 6.8, "mean_absolute_difference_in_changes_between_members_as_percent_of_their_mean_size": 7.7}}}, {"quantity": "the change of the work function, in eV", "methods_and_checks": ["r²SCAN+rVV10, on the lowest structures that a search on learned potentials and DFT's relaxations found. A mean or a change counts from the starting surface. RPBE and rev-vdW-DF2 are single points on the r²SCAN+rVV10 structures and lattice, and of those only rev-vdW-DF2 has dispersion. The cell keeps the untreated lattice, so a modified layer can be strained. Energies have no zero-point, thermal or spin–orbit terms, and none is a barrier. Against measurements, r²SCAN+rVV10 overbound atoms on metals by a mean 12% of their bonds (28% for halogens), where RPBE erred by 5%, and its shifts of levels were off by 38%. Both missed our marks."], "members": [{"member": "bare Mo(100), at 15.2 per nm²", "note": "Its own record lists a doubt.", "r²SCAN+rVV10": 2.77, "RPBE": 2.58, "rev-vdW-DF2": 2.52}, {"member": "bare Nb(100), at 13.8 per nm²", "note": "Its own record lists a doubt.", "r²SCAN+rVV10": 1.85, "RPBE": 1.8, "rev-vdW-DF2": 1.75}, {"member": "bare W(100), at 15.0 per nm²", "note": "Its own record lists a doubt.", "r²SCAN+rVV10": 2.09, "RPBE": 1.9, "rev-vdW-DF2": 1.91}], "agreement": {"margin": 0.03, "all methods": {"on_each_member's_sign": {"agree": 3, "disagree": 0}, "on_each_pair's_order": {"agree": 3, "disagree": 0}}, "RPBE against r²SCAN+rVV10": {"on_each_member's_sign": {"agree": 3, "disagree": 0}, "on_each_pair's_order": {"agree": 3, "disagree": 0}, "mean_difference": -0.143, "mean_absolute_difference_as_percent_of_the_mean_size": 6.4, "mean_absolute_difference_in_changes_between_members_as_percent_of_their_mean_size": 15.2}, "rev-vdW-DF2 against r²SCAN+rVV10": {"on_each_member's_sign": {"agree": 3, "disagree": 0}, "on_each_pair's_order": {"agree": 3, "disagree": 0}, "mean_difference": -0.177, "mean_absolute_difference_as_percent_of_the_mean_size": 7.9, "mean_absolute_difference_in_changes_between_members_as_percent_of_their_mean_size": 16.3}}}]}